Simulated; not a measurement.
{"formula": "ZnO", "space_group": "P6_3mc", "property": "Seebeck coefficient against doping and temperature", "of": {"carriers": "electrons"}, "method": {"name": "Boltzmann equation at a constant relaxation time, on r²SCAN's bands with spin–orbit coupling", "program": "The DFT code and BoltzTraP2 26.3.1", "known_error": "In our only tests with gaps over 1 eV in r²SCAN, on three oxides and TiCoSb, whose gaps reach 2.2 eV, it fell short of all 14 measured coefficients, typically by a third. Our checks add no k-points between the lines that a note describes, so a value can occasionally be off by several times what they show, above all where many bands cross near an edge, as in a supercell."}, "notes": ["Each mass is that of one parabolic band with as many electrons and the same conductivity or Seebeck coefficient.", "The values without an axis are for grains of all orientations side by side.", "While one sign of carrier conducts, the coefficient depends on how the relaxation time changes with energy, and not on its length. The second set of values has scattering in proportion to the density of states, which in doped crystals missed measurements by more, nearly always falling short, and sometimes had the wrong sign.", "The highest power factor is sought among the dopings of 10¹⁷ to 10²¹ per cm³ that give the coefficient the carriers' own sign, and leave the Fermi level within 0.5 eV of the gap.", "Doping only moves the Fermi level in the static crystal's bands, which is crude at 10²¹ per cm³. Phonon drag and polarons are left out, and whether the crystal can be so doped or so heated isn't calculated.", "The remaining notes are on the crystal's structure and ground state.", "A crystal with this formula and space group has been made, but this one began from another, predicted structure, and needn't have the same arrangement of atoms.", "The gap of an oxide of Zn, Cd, In or tetravalent Sn in r²SCAN is often half the real one."], "caution": "Some of these results are doubtful; see the notes after them.", "structure": {"cell": {"a": 3.226, "c": 10.473}, "sites": [["Zn", "2a", 0, 0, 0], ["Zn", "2b", "1/3", "2/3", 0.2502], ["O", "2a", 0, 0, 0.1887], ["O", "2b", "1/3", "2/3", 0.4385]], "relaxed_in": "r²SCAN", "starting_structure": "a calculated one from the Open Quantum Materials Database"}, "values": {"net_doping_per_cm3": [1e+18, 1e+19, 1e+20, 1e+21], "seebeck_coefficient_microvolt_per_K": {"300 K": [-282, -114, -31, null], "600 K": [-375, -189, -62, null], "900 K": [-431, -240, -92, null]}, "seebeck_coefficient_with_scattering_by_density_of_states_microvolt_per_K": {"300 K": [-234, -75, -12, null], "600 K": [-320, -138, -27, null], "900 K": [-372, -183, -45, null]}, "seebeck_coefficient_by_axis_microvolt_per_K": {"a": {"300 K": [-282, -114, -31, null], "600 K": [-374, -188, -62, null], "900 K": [-431, -240, -91, null]}, "c": {"300 K": [-282, -114, -31, null], "600 K": [-375, -189, -62, null], "900 K": [-431, -241, -92, null]}}, "conductivity_over_relaxation_time_1e18_per_ohm_m_s": {"300 K": [0.14, 1.3, 10, null], "600 K": [0.13, 1.2, 10, null], "900 K": [0.12, 1.2, 9.9, null]}, "conductivity_over_relaxation_time_by_axis_1e18_per_ohm_m_s": {"a": {"300 K": [0.14, 1.3, 10, null], "600 K": [0.13, 1.2, 10, null], "900 K": [0.12, 1.2, 9.8, null]}, "c": {"300 K": [0.14, 1.3, 10, null], "600 K": [0.13, 1.3, 10, null], "900 K": [0.12, 1.2, 10, null]}}, "undoped_seebeck_coefficient_microvolt_per_K": {"600 K": -797, "900 K": -524}, "undoped_seebeck_coefficient_with_scattering_by_density_of_states_microvolt_per_K": {"600 K": -951, "900 K": -621}, "undoped_seebeck_coefficient_by_axis_microvolt_per_K": {"a": {"600 K": -784, "900 K": -513}, "c": {"600 K": -823, "900 K": -547}}, "undoped_conductivity_over_relaxation_time_1e18_per_ohm_m_s": {"600 K": 8.8e-05, "900 K": 0.0071}, "undoped_conductivity_over_relaxation_time_by_axis_1e18_per_ohm_m_s": {"a": {"600 K": 8.9e-05, "900 K": 0.0071}, "c": {"600 K": 8.8e-05, "900 K": 0.0071}}, "undoped_carriers_of_each_sign_per_cm3": {"600 K": 620000000000000.0, "900 K": 5.3e+16}, "fermi_level_above_the_conduction_band_bottom_eV": {"300 K": [-0.02, 0.08, 0.34, null], "600 K": [-0.09, 0.05, 0.33, null], "900 K": [-0.19, 0.0, 0.32, null]}, "conductivity_mass_in_electron_masses": {"300 K": [0.2, 0.21, 0.27, null], "600 K": [0.22, 0.23, 0.28, null], "900 K": [0.23, 0.24, 0.29, null]}, "seebeck_mass_in_electron_masses": {"300 K": [0.19, 0.2, 0.22, null], "600 K": [0.2, 0.2, 0.23, null], "900 K": [0.21, 0.21, 0.23, null]}, "highest_power_factor_over_relaxation_time_1e10_W_per_m_K2_s": {"300 K": 1.7, "600 K": 4.8, "900 K": 8.7}, "doping_at_that_power_factor_per_cm3": {"300 K": 7e+18, "600 K": 2e+19, "900 K": 5e+19}, "seebeck_coefficient_at_that_power_factor_microvolt_per_K": {"300 K": -135, "600 K": -134, "900 K": -132}, "gap_of_these_bands_eV": 1.16}, "ground_state": {"method": "r²SCAN", "program": "dft", "energy_above_hull_meV_per_atom": 0, "magnetic_order": "none"}, "notes_on_the_results": {"notes": ["The bands have a gap of 1.16 eV, against a gap of 1.18 eV without spin–orbit coupling.", "Within 0.3 eV of their bottom, the conduction bands have minima at Γ (one valley).", "The sums count the calculated bands' states within 1.2 eV of the band edges, with BoltzTraP2's limit on the Fermi function's argument (fd._FD_XMAX) set to 60. For the second set, our script finds the mean squared velocity at each energy in bins of 0.005 meV, on up to eight randomly shifted k-meshes.", "BoltzTraP2 interpolated the bands from 195 k-points that symmetry leaves distinct, and misses further points near the edges by about 2 meV. The crystal's lattice planes lie up to 10.5 Å apart, so each k-point near a band edge was put on a line of 16 across the zone, at right angles to those planes. As a check, the sums were repeated with lines of half as many, and with a Fourier series that is smoother from one line to the next, each time with other random shifts. That changes the given tables of Seebeck coefficients and conductivities by 3% or less, with a coefficient's size taken as at least 86 μV/K and at most 500.", "The undoped values hang on the gap, and the coefficient above all on the assumption that electrons and holes have the same relaxation time. At 600 and 900 K they hold only for a perfect crystal, since a real one's defects can outnumber so few carriers. At 300 K so few carriers cross the gap that they aren't given.", "A null Seebeck coefficient at one doping is where the Fermi level would lie over 0.5 eV beyond the gap, which wasn't calculated."]}, "run_times": {"this_property": ["r²SCAN+SOC single point with band energies (8 atoms, 147 k-points, bands at 57 k-points): 13 s on 16 vCPUs (AMD EPYC).", "r²SCAN+SOC single point with band energies, 3 runs (8 atoms, 147 k-points): from 14 s (bands at 13 k-points) to 76 s (bands at 117 k-points) on 4 vCPUs, summing to 1.9 min.", "BoltzTraP2, band interpolation and Boltzmann transport, 3 runs (8 atoms, 24 bands): from 20 s (195 irreducible k-points) to 22 s (143 irreducible k-points) on 4 vCPUs (AMD EPYC), summing to 64 s.", "BoltzTraP2, band interpolation and search for valleys (8 atoms, 24 bands, 84 irreducible k-points): 3 s on 4 vCPUs (AMD EPYC).", "Together these used 15 vCPU-minutes."]}}